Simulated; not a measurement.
{"formula": "BaCa2Zn", "space_group": "I4/mmm", "property": "plasma frequency and Fermi velocity", "method": {"name": "r²SCAN", "program": "The DFT code and BoltzTraP2 26.3.1", "known_error": "In our tests on 28 metals, its plasma frequencies missed the measured ones by 13% in the median and were mostly too high, most of all in the magnets Fe and FeSn, at 1.7 and 2.6 times the measured."}, "notes": ["BoltzTraP2 interpolated the bands from 1183 irreducible k-points. The sums over the Fermi surface are at 300 K, without spin–orbit coupling. The plasma frequency is Drude's, unscreened. All electrons are taken to have one mean free path λ, which isn't calculated. Correlations that make electrons heavier are left out."], "structure": {"cell": {"a": 5.538, "c": 19.958}, "sites": [["Ba", "4e", 0, 0, 0.1525], ["Ca", "4c", 0, 0.5, 0], ["Ca", "4e", 0, 0, 0.3389], ["Zn", "4d", 0, 0.5, 0.25]], "relaxed_in": "r²SCAN", "starting_structure": "a calculated one from the Alexandria database"}, "values": {"plasma_frequency_eV": 2.28, "rms_fermi_velocity_1e5_m_per_s": 2.95, "resistivity_times_mean_free_path_1e-16_ohm_m2": 31.7, "lowest_plasma_frequency_eV": 2.27, "highest_plasma_frequency_eV": 2.29, "resistivity_times_mean_free_path_along_best_axis_1e-16_ohm_m2": 29.9, "resistivity_times_mean_free_path_along_worst_axis_1e-16_ohm_m2": 36.1}, "ground_state": {"method": "r²SCAN", "program": "dft", "energy_above_hull_meV_per_atom": 40, "magnetic_order": "none"}, "notes_on_the_results": {"notes": ["The plasma frequency is 2.27 eV in the ab plane and 2.29 along c, with a root mean square of 2.28. On their own k-mesh, these sums have 0.87 states per eV and atom at the Fermi level.", "The resistivity times λ is 29.9 × 10⁻¹⁶ Ω m² in the ab plane and 36.1 along c, with a harmonic mean of 31.7."]}, "run_times": {"this_property": ["r²SCAN single point with band energies (8 atoms, 147 k-points, bands at 30 k-points): 21 s on 4 vCPUs (Intel Xeon).", "r²SCAN single point with band energies, 8 runs (8 atoms, 147 k-points): from 14 s (bands at 87 k-points) to 43 s (bands at 1,183 k-points) on 16 vCPUs (Intel Xeon), summing to 3.7 min.", "BoltzTraP2, band interpolation and Boltzmann transport, 5 runs (8 atoms): from 2 s (6 bands, 30 irreducible k-points) to 13 s (7 bands, 1,183 irreducible k-points) on 4 vCPUs (AMD EPYC), summing to 24 s.", "Together these used 62 vCPU-minutes."]}}